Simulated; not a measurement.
{"formula": "Ti6SnBi", "space_group": "Amm2", "property": "magnetic moments under pressure", "method": {"name": "r²SCAN, from cells of slightly less and more volume with the shape and atoms relaxed, at 0 K", "program": "dft", "known_error": "In our tests of r²SCAN on three strongly magnetic metals, the net moment's fall with pressure was within 12% of the measured one in two of them, but three times too small in YFe₂, and in 29 crystals whose d ln m/d ln V was 1 or more, another meta-GGA found no magnetic order in half, and typically differed by a factor of two in the rest."}, "notes": ["The values leave out spin–orbit coupling.", "The remaining notes are on the crystal's structure and ground state.", "r²SCAN can give a metal moments that are too large, or that the real one lacks, and can choose the wrong order."], "caution": "Some of these results are doubtful; see the notes after them.", "values": {"log_moment_slope_with_log_volume": 3.1, "hydrostatic_bulk_modulus_GPa": 109}, "structure": {"cell": {"a": 4.764, "b": 6.264, "c": 9.839}, "sites": [["Ti", "2a", 0, 0, 0], ["Ti", "2b", 0.5, 0, 0.2551], ["Ti", "4d", 0, 0.239, 0.7169], ["Ti", "4e", 0.5, 0.2321, 0.5347], ["Sn", "2a", 0, 0, 0.4562], ["Bi", "2b", 0.5, 0, 0.7975]], "relaxed_in": "r²SCAN", "starting_structure": "a calculated one from the Alexandria database"}, "ground_state": {"method": "r²SCAN", "program": "dft", "energy_above_hull_meV_per_atom": 15, "magnetic_order": "antiferromagnetic"}, "notes_on_the_results": {"notes": ["With 2% less and more volume (steps of 0.02 in ln V), and the shape and atoms relaxed, in the same magnetic order, the pressure changes by +2.28 and −2.07 GPa, which is a bulk modulus of 109 GPa. Each 1% of volume changes a by 0.27%, b by 0.34% and c by 0.39%.", "The integral of the spin density's size, which is 0.42 μB per atom, changes by −6.05% when squeezed and by +6.33% when stretched, so d ln m/d ln V is 3.10.", "Its elastic constants didn't settle whether the structure is mechanically stable, and these results are for it with its symmetry kept.", "The remaining notes are on the crystal's structure and ground state.", "Another structure of this formula, one from OQMD in space group Pm-3, lies 12 meV per atom below the crystal."]}, "run_times": {"this_property": ["r²SCAN relaxation in a fixed cell, 8 runs (16 atoms, 320 k-points, spin-polarised): from 1.8 min (4 steps) to 3.0 min (5 steps) on 16 vCPUs (Intel Xeon), summing to 18 min."]}}